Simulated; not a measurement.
{"title": "First ligand exchange, on hydroxylated α-Al₂O₃(0001), with 15.3 bridging OH per nm²: AsCl₃ binds at O–H and loses Cl as HCl", "sort": "first ligand exchange", "process": "Steps of this sort occur in a precursor's half-cycle of atomic layer deposition. These molecules and this surface are one of many combinations that were calculated for comparison, and need not be a working process.", "equation": "O–H* + AsCl₃ → O–AsCl₂* + HCl", "notation": "A star marks what is bound to the surface.", "surface": "hydroxylated α-Al₂O₃(0001), with 15.3 bridging OH per nm²", "molecules": ["AsCl₃, arsenic trichloride", "HCl, hydrogen chloride"], "series": [{"series": "on several surfaces: AsCl₃ binds at X–H and loses Cl as HCl", "what_changes": "the surface", "here": "hydroxylated α-Al₂O₃(0001), with 15.3 bridging OH per nm²"}, {"series": "on hydroxylated α-Al₂O₃(0001), with 15.3 bridging OH per nm²: MCl₃ binds at O–H and loses Cl as HCl", "what_changes": "the central atom M", "here": "As"}, {"series": "on hydroxylated α-Al₂O₃(0001), with 15.3 bridging OH per nm²: AsL₃ binds at O–H and loses L as HL", "what_changes": "the ligand L", "here": "Cl"}], "method": {"slab": "The slab was cut from the bulk crystal, with 4 Al–O₃–Al layers, of which the lowest is held. Each outer Al was replaced by three H. Its back is bare and relaxed. The cell has r²SCAN+rVV10's own lattice constants. For this record DFT relaxed all but the 35 held atoms of the slab's 154 (Al₄₉H₂₁O₈₄), in a periodic cell of 12.58 by 12.58 Å at 120° (1.37 nm²) that is 25 Å high. Any DFT that went into making the slab beforehand, as for its lattice constants, was done in our DFT code, another plane-wave PAW code.", "dft": "Plane-wave PAW DFT in VASP 6.6.1, with a cutoff of 500 eV, the Γ point alone, Gaussian smearing of 0.01 eV and a dipole correction. Each gas is one molecule in a box, at the same cutoff. The PAW datasets are VASP's Al, As_d, Cl_h, H_GW and O_GW_new, whose projectors are applied in real space on slabs. Structures were converged on r²SCAN+rVV10's own forces, to 0.03 eV/Å unless a doubt says otherwise, by our optimiser, in which a learned potential only chooses the next point. Each energy is then a single point from a fresh start, with its total moment held at a whole number. Where a closed shell on a slab had orbitals that polarise easily, or a narrow gap, a start with opposed moments was tried too, and a triplet if that won, if the gap was narrow or, in r²SCAN+rVV10, if one atom had filled and empty levels close together. A molecule with a small gap was tried at other total moments. Other methods began from r²SCAN+rVV10's moments, and on a slab kept an open shell's total. The lowest state is given, and that search can miss a lower one. The values in HSE06-D3(BJ), rev-vdW-DF2 and RPBE are such single points on r²SCAN+rVV10's structures, and not those methods' own minima or saddles. RPBE has no dispersion term, so can put a state that dispersion binds, as it does a large adsorbed molecule, far too high. Short launches in RPBE start each run, seed its spins, and print the charges of r²SCAN+rVV10's orbitals, which they then hold still. Their energies and forces, of which VASP can warn, aren't used.", "search": "Paths were searched with the potential PET-MAD (PET-MAD-S 1.6, learned from r²SCAN without spin), with D3(BJ) added. From 18 choices of reacting atoms it relaxed 234 poses with the bonds half made, tried to climb from 45 of them to saddles, and drove the bonds from 20 other starts, and found 20 paths, repeats included. The choices were of these sorts: at an OH bonded to two Al, with that group's own hydrogen; at an OH bonded to two Al, with the proton of a neighbour, an OH bonded to two Al. A second learned potential made 146 further searches for saddles and relaxed 200 poses of the adsorbed gas. 8 of the lowest paths were then tried in DFT. The record gives one that runs downhill from the gas if there is one, and otherwise the lowest, preferring those without side reactions. Each saddle has a negative curvature in DFT, and was followed down on both sides. A lower path, or another reaction altogether, may exist. Any barrier between the gas and the path's start wasn't searched for in DFT.", "zero_point_terms": "They are harmonic, from the vibrations of 12 atoms at and around the reacting bonds, with all the others held. Each is for r²SCAN+rVV10's own states, and needn't suit a method whose value is between others. DFT's are from central differences of 0.03 Å, which soften the turning of an X–H, so that a free H₂'s or HF's reads up to about 200i cm⁻¹. "}, "known_errors": ["This sort of step missed our check against measurements. Against 4 measured apparent activation energies, of silanes with silica's OH and of water with Al–CH₃, with zero-point terms added, r²SCAN+rVV10 was off by 0.27 eV on average (31% of their mean size), and too low in 2. On the same structures the error was 0.26 eV (30%) in HSE06-D3(BJ), 0.28 eV (33%) in rev-vdW-DF2, 0.48 eV (56%) in RPBE. Of 5 differences over 0.3 eV between those cases, r²SCAN+rVV10 had the right sign in 3, and was off by 0.45 eV (55%) on average. One reference was measured in supercritical CO₂, and one is our slope through two measured rates. No barrier of a metal precursor, or on a nitride, was checked. As a rough test of energies, one molecule's ligand exchanges in r²SCAN+rVV10 released this share of a whole cycle's measured heat, which includes the film's condensation: 72% for Al₂O₃. These checks, and any counts of repeated searches, are from calculations in our DFT code, another code. On our DFT code's structures for 81 cases, VASP's barriers and energies differed from that code's by a mean 0.016 eV in r²SCAN+rVV10 (1.4% of their mean size), by 0.009 eV or less in HSE06-D3(BJ) and RPBE (under 1%), and by 0.031 eV in rev-vdW-DF2 (3%). In the 38 quickest of 64 cases that were repeated whole, r²SCAN+rVV10's values differed by a median 0.013 eV (1%). But three of those searches ended with another path or site, and had values up to fourfold, or 1.5 eV, apart.", "In 97 random steps of this kind, searched with one potential, a second search with twice the tries found a path more than 0.1 eV lower, or one with no barrier, in 16, where barriers averaged 0.9 eV. Three slower ones hadn't ended, and neither search can find a mechanism that wasn't among its routes.", "In our DFT code, a finer k-mesh moved barriers and reaction energies by under 0.01 eV on average (under 1%), and by 0.17 eV at most.", "Energies are electronic ones, extrapolated to no smearing, with no zero-point, thermal or entropy terms and no spin–orbit coupling. They hold for this slab and coverage, and the slab's size wasn't varied for this case."], "reacting_bonds": {"site_and_mechanism": "at an OH bonded to two Al, with the proton of a neighbour, an OH bonded to two Al", "bonds_to_form": ["H144–Cl156", "As155–O128"], "bonds_to_break": ["O124–H144", "As155–Cl156"], "pairs_that_the_search_drew_together": ["H151–O124"], "bonds_free_to_break_or_stay": ["O128–H151"]}, "outcome": "Two saddles were found on the path. The path's largest rise is from the path's end to the products apart.", "values": [{"quantity": "barrier", "definition": "The energy of saddle 2 less that of the adsorbed complex. It's the path's largest rise from a minimum to a later saddle. The path itself starts 0.10 eV above the latter, and no barrier between those two was calculated.", "eV": null}, {"quantity": "saddle's energy from the gas", "definition": "The energy of saddle 2 less that of the reactants apart. It's negative where the saddle lies below the gas's level.", "eV": null}, {"quantity": "reverse barrier", "definition": "The energy of saddle 2 less that of the path's end. It's the largest such rise on the way back from the path's end.", "eV": null}, {"quantity": "largest rise", "definition": "Each method's own largest rise from one state to a later one, between the reactants and the products, among the states that it calculated. In r²SCAN+rVV10 it's from the path's end to the products apart.", "eV": {"r²SCAN+rVV10": 0.58, "HSE06-D3(BJ)": 0.55, "rev-vdW-DF2": 0.53, "RPBE": 0.86}, "agreement": "The slab's 3 methods with dispersion span 0.05 eV, or 9% of r²SCAN+rVV10's value.", "zero_point_term_to_add_eV": {"r²SCAN+rVV10": -0.02}}, {"quantity": "adsorption energy", "definition": "The energy of the adsorbed complex less that of the reactants apart. It's negative where the gas binds, before it reacts. Places near the reacting sites were searched, and DFT also began from the lowest pose of a separate search over the whole face.", "eV": {"r²SCAN+rVV10": -0.82, "HSE06-D3(BJ)": -0.95, "rev-vdW-DF2": -0.8, "RPBE": 0.07}, "agreement": "The slab's 3 methods with dispersion agree on the sign, and span 0.15 eV, or 18% of r²SCAN+rVV10's value. RPBE, without dispersion, has the opposite sign to r²SCAN+rVV10.", "zero_point_term_to_add_eV": {"r²SCAN+rVV10": 0.01}}, {"quantity": "reaction energy", "definition": "The energy of the products apart less that of the reactants apart. It's negative where the step releases energy. The surface after was relaxed from this path's end, and may not be in its lowest form.", "eV": {"r²SCAN+rVV10": -0.31, "HSE06-D3(BJ)": -0.48, "rev-vdW-DF2": -0.3, "RPBE": 0.48}, "agreement": "The slab's 3 methods with dispersion agree on the sign, and span 0.18 eV, or 58% of r²SCAN+rVV10's value. RPBE, without dispersion, has the opposite sign to r²SCAN+rVV10.", "zero_point_term_to_add_eV": {"r²SCAN+rVV10": -0.13}}, {"quantity": "reaction energy before anything leaves", "definition": "The energy of the path's end less that of the reactants apart.", "eV": {"r²SCAN+rVV10": -0.88, "HSE06-D3(BJ)": -1.03, "rev-vdW-DF2": -0.83, "RPBE": 0.45}, "agreement": "The slab's 3 methods with dispersion agree on the sign, and span 0.20 eV, or 23% of r²SCAN+rVV10's value. RPBE, without dispersion, has the opposite sign to r²SCAN+rVV10.", "zero_point_term_to_add_eV": {"r²SCAN+rVV10": -0.11}}, {"quantity": "desorption energy of what leaves", "definition": "The energy of the products apart less that of the path's end. It includes the surface's relaxation afterwards, and no barrier to it was searched for.", "eV": {"r²SCAN+rVV10": 0.58, "HSE06-D3(BJ)": 0.55, "rev-vdW-DF2": 0.53, "RPBE": 0.03}, "agreement": "The slab's 3 methods with dispersion agree on the sign, and span 0.05 eV, or 9% of r²SCAN+rVV10's value.", "zero_point_term_to_add_eV": {"r²SCAN+rVV10": -0.02}}], "notes": ["Where two minima follow each other on the path, the saddle between them wasn't located. They can differ in conformation or in bonding.", "A separate search over sites and conformers found no product of this equation alone that lies more than 0.05 eV below this path's.", "No rate is given, since the barrier or the vibrations that were calculated don't support one.", "HSE06-D3(BJ)'s exact exchange is on VASP's coarser grid (PRECFOCK = Fast). "], "states": {"about": "All of these are r²SCAN+rVV10's, unless a key names another method. An atom's number is its place in the cell, and a bonded neighbour is any atom within about 1.3 times the sum of the covalent radii, which at a saddle can be a mere contact. Energies count from the surface before the step, with any arriving gas far away. An imaginary wavenumber is from DFT's curvature along a direction that the optimiser's model gave, so its size is roughly a lower limit. Stiff vibrations are the harmonic ones above 1300 cm⁻¹, of the atoms around the reacting bonds alone. A slab's gap and edges are those of the whole thin slab at its k-points, surface states and underside included, so they aren't the material's own. Where a molecule has no bound empty level, its LUMO is a state of its box. The dipole is the whole cell's, and is positive where its positive end is on top. Bader's charges are from VASP's smooth valence density, in basins that critic2 found, and in tests lay up to 0.23 e from those of our DFT code (about 6% of Si's, and 10% of H's). ", "in_order": [{"state": "the surface before the step", "is": "a minimum", "lengths_Å": {"O124–H144": 0.96, "H151–O124": 2.08, "O128–H151": 0.97}, "stiff_vibrations_per_cm": [3583, 3870], "bonded_neighbours_Å": {"O124": "H144 0.96, Al110 1.82, Al103 1.93", "O128": "H151 0.97, Al109 1.82, Al100 1.92", "H144": "O124 0.96", "H151": "O128 0.97"}, "bader_charges_e": {"O124": -1.47, "O128": -1.53, "H144": 0.63, "H151": 0.68}, "gap_eV": {"r²SCAN+rVV10": 4.97, "HSE06-D3(BJ)": 5.65}, "band_edges_from_the_vacuum_eV": {"r²SCAN+rVV10": {"highest_filled": -5.57, "lowest_empty": -0.6}, "HSE06-D3(BJ)": {"highest_filled": -6.32, "lowest_empty": -0.67}}, "dipole_e_Å": 0.85}, {"state": "the arriving gas", "is": "a molecule of AsCl₃", "lengths_Å": {"As155–Cl156": 2.18}, "bonded_neighbours_Å": {"As155": "Cl156 2.18, Cl158 2.18, Cl157 2.18", "Cl156": "As155 2.18"}, "bader_charges_e": {"As155": 1.35, "Cl156": -0.45}, "homo_lumo_gap_eV": {"r²SCAN+rVV10": 5.13, "HSE06-D3(BJ)": 5.9}}, {"state": "the adsorbed complex", "is": "a minimum off the path, the lowest that was found with the gas whole, which may lie at another site", "energy_eV": -0.82, "lengths_Å": {"As155–Cl156": 2.22, "As155–O127": 2.62, "Cl157–H147": 2.32}, "stiff_vibrations_per_cm": [3574, 3863], "bonded_neighbours_Å": {"O127": "H150 0.98, Al108 1.84, Al99 1.95", "H147": "O120 0.96", "As155": "Cl158 2.20, Cl156 2.22, Cl157 2.23", "Cl156": "As155 2.22", "Cl157": "As155 2.23"}, "bader_charges_e": {"O127": -1.49, "H147": 0.64, "As155": 1.4, "Cl157": -0.48, "sum over the atoms from the gas": -0.04}, "gap_eV": {"r²SCAN+rVV10": 3.76, "HSE06-D3(BJ)": 4.86}, "dipole_e_Å": 0.14}, {"state": "the path's start", "is": "a minimum", "energy_eV": -0.72, "lengths_Å": {"H144–Cl156": 3.22, "As155–O128": 2.64, "O124–H144": 0.96, "As155–Cl156": 2.2, "H151–O124": 2.04, "O128–H151": 0.98}}, {"state": "saddle 1", "is": "a saddle", "energy_eV": -0.45, "lengths_Å": {"H144–Cl156": 2.83, "As155–O128": 2.19, "O124–H144": 0.96, "As155–Cl156": 2.2, "H151–O124": 2.03, "O128–H151": 0.99}, "angles_deg": {"O124–H144–Cl156": 123, "As155–Cl156–H144": 103, "Cl156–As155–O128": 89, "H151–O128–As155": 110}, "stiff_vibrations_per_cm": [3331, 3854], "bonded_neighbours_Å": {"O124": "H144 0.96, Al110 1.82, Al103 1.92", "O128": "H151 0.99, Al109 1.88, Al100 2.03, As155 2.19", "H144": "O124 0.96", "H151": "O128 0.99", "As155": "O128 2.19, Cl156 2.20, Cl157 2.37, Cl158 2.38", "Cl156": "As155 2.20"}, "bader_charges_e": {"O124": -1.48, "O128": -1.43, "H144": 0.65, "H151": 0.7, "As155": 1.42, "Cl156": -0.47}, "gap_eV": {"r²SCAN+rVV10": 3.7, "HSE06-D3(BJ)": 4.48}, "dipole_e_Å": -0.07}, {"state": "intermediate 1", "is": "a minimum", "energy_eV": -0.56, "lengths_Å": {"H144–Cl156": 2.63, "As155–O128": 1.92, "O124–H144": 0.96, "As155–Cl156": 2.19, "H151–O124": 2.22, "O128–H151": 1.01}, "other_bonds_since_the_reactants": "Al100–O128 parted"}, {"state": "intermediate 2", "is": "a minimum", "energy_eV": -0.59, "lengths_Å": {"H144–Cl156": 2.32, "As155–O128": 1.77, "O124–H144": 0.98, "As155–Cl156": 2.26, "H151–O124": 1.02, "O128–H151": 2.25}}, {"state": "saddle 2", "is": "a saddle", "energy_eV": -0.4, "lengths_Å": {"H144–Cl156": 2.36, "As155–O128": 1.76, "O124–H144": 0.98, "As155–Cl156": 2.43, "H151–O124": 1.03, "O128–H151": 2.3}, "angles_deg": {"O124–H144–Cl156": 128, "As155–Cl156–H144": 81, "Cl156–As155–O128": 106, "H151–O128–As155": 94}, "stiff_vibrations_per_cm": [1665, 2730, 3565], "bonded_neighbours_Å": {"O124": "H144 0.98, H151 1.03, Al110 1.97, Al103 2.09", "O128": "As155 1.76, Al109 1.85, Al100 2.11", "H144": "O124 0.98", "H151": "O124 1.03", "As155": "O128 1.76, Cl157 2.28, Cl156 2.43", "Cl156": "As155 2.43"}, "bader_charges_e": {"O124": -1.45, "O128": -1.38, "H144": 0.69, "H151": 0.7, "As155": 1.52, "Cl156": -0.57}, "gap_eV": {"r²SCAN+rVV10": 3.39, "HSE06-D3(BJ)": 4.16}, "dipole_e_Å": -0.5, "other_bonds_since_the_reactants": "As155–Cl158 parted"}, {"state": "the path's end", "is": "a minimum", "energy_eV": -0.88, "lengths_Å": {"H144–Cl156": 1.47, "As155–O128": 1.74, "O124–H144": 1.31, "As155–Cl156": 3.46, "H151–O124": 0.99, "O128–H151": 2.38}, "stiff_vibrations_per_cm": [1332, 3283], "bonded_neighbours_Å": {"O124": "H151 0.99, Al110 1.86, Al103 1.98", "O128": "As155 1.74, Al109 1.86, Al100 2.04", "H144": "Cl156 1.47", "H151": "O124 0.99", "As155": "O128 1.74, Cl158 2.28, Cl157 2.28", "Cl156": "H144 1.47"}, "bader_charges_e": {"O124": -1.45, "O128": -1.39, "H144": 0.51, "H151": 0.69, "As155": 1.56, "Cl156": -0.61}, "gap_eV": {"r²SCAN+rVV10": 4.53, "HSE06-D3(BJ)": 5.52}, "dipole_e_Å": -0.27}, {"state": "the surface after the step", "is": "a minimum", "lengths_Å": {"As155–O128": 1.74, "H151–O124": 0.97, "O128–H151": 2.38}, "stiff_vibrations_per_cm": [3521], "bonded_neighbours_Å": {"O124": "H151 0.97, Al110 1.81, Al103 1.90", "O128": "As155 1.74, Al109 1.86, Al100 2.02", "H151": "O124 0.97", "As155": "O128 1.74, Cl158 2.29, Cl157 2.32"}, "bader_charges_e": {"O124": -1.51, "O128": -1.39, "H151": 0.67, "As155": 1.57}, "gap_eV": {"r²SCAN+rVV10": 4.58, "HSE06-D3(BJ)": 5.7}, "band_edges_from_the_vacuum_eV": {"r²SCAN+rVV10": {"highest_filled": -6.55, "lowest_empty": -1.97}, "HSE06-D3(BJ)": {"highest_filled": -7.32, "lowest_empty": -1.62}}, "dipole_e_Å": 0.1}, {"state": "the leaving gas", "is": "a molecule of HCl", "lengths_Å": {"H144–Cl156": 1.28}, "stiff_vibrations_per_cm": [2972], "bonded_neighbours_Å": {"H144": "Cl156 1.28", "Cl156": "H144 1.28"}, "bader_charges_e": {"H144": 0.29, "Cl156": -0.29}, "homo_lumo_gap_eV": {"r²SCAN+rVV10": 7.79, "HSE06-D3(BJ)": 8.3}}]}, "structures": {"about": "Positions in Å of the reacting groups and the atoms that hold them, with the vacuum along +z. The slab is periodic in its plane, so two bonded atoms may be printed a cell apart. The minima and saddles are r²SCAN+rVV10's.", "the path's start": "Al100 1.78 5.19 11.39; Al103 5.39 8.29 11.39; Al109 3.58 3.12 11.71; Al110 2.68 7.80 11.72; O124 4.22 7.32 12.56; O128 3.19 4.66 12.66; H144 4.39 7.51 13.48; H151 3.94 5.29 12.64; As155 3.04 3.83 15.16; Cl156 4.76 5.12 15.61; Cl157 2.97 2.78 17.12; Cl158 1.44 5.31 15.60", "saddle 1": "Al100 1.76 5.21 11.37; Al103 5.40 8.30 11.39; Al109 3.60 3.09 11.68; Al110 2.68 7.81 11.72; O124 4.22 7.31 12.55; O128 3.25 4.67 12.65; H144 4.39 7.47 13.48; H151 4.01 5.30 12.63; As155 2.82 4.05 14.71; Cl156 4.41 5.40 15.42; Cl157 3.80 2.16 15.74; Cl158 1.10 5.42 15.63", "saddle 2": "Al100 1.73 5.17 11.43; Al103 5.46 8.35 11.30; Al109 3.58 3.09 11.74; Al110 2.66 7.78 11.70; O124 4.30 7.21 12.61; O128 3.20 4.55 12.81; H144 4.49 7.41 13.55; H151 4.71 6.27 12.51; As155 3.00 4.86 14.53; Cl156 5.06 5.91 15.28; Cl157 3.55 2.82 15.37; Cl158 0.35 5.71 15.23", "the path's end": "Al100 1.75 5.18 11.39; Al103 5.44 8.34 11.36; Al109 3.58 3.10 11.73; Al110 2.74 7.77 11.70; O124 4.30 7.32 12.61; O128 3.15 4.60 12.75; H144 4.45 7.74 13.85; H151 4.68 6.41 12.57; As155 3.11 5.22 14.38; Cl156 4.61 8.22 15.23; Cl157 4.82 4.03 15.32; Cl158 1.53 3.92 15.38"}, "run_times": ["search for the step's paths with the learned potential PET-MAD and D3(BJ) (158 atoms): 19,005 s on 16 vCPUs (AMD EPYC).", "first guesses at the step's saddles with the learned potential PET-MAD and D3(BJ) (158 atoms): 625 s on 16 vCPUs (AMD EPYC).", "searches for saddles and their ends with a learned potential, and not DFT, 3 runs (158 atoms): 28 to 402 s each on one shared H100.", "turning groups about their bonds, with no energies: 4 s on 4 vCPUs (AMD EPYC).", "relaxations with a learned potential, and not DFT, 2 runs (156 to 158 atoms): 20 to 46 s each on one shared H100.", "checks of the proposed structures with the learned potential PET-MAD and D3(BJ), 2 runs (158 atoms): 48 to 289 s each on 8 vCPUs (AMD EPYC).", "r²SCAN+rVV10 relaxation in VASP, with the learned potential PET-MAD choosing the steps, 11 runs (154 to 158 atoms): 370 to 1,228 s each on 32 vCPUs (AMD EPYC, Intel Xeon).", "r²SCAN+rVV10 single point in VASP, after a rough start in RPBE, 17 runs (154 to 158 atoms): 259 to 448 s each on 32 vCPUs (AMD EPYC, Intel Xeon).", "r²SCAN+rVV10 relaxation of a molecule in VASP, with the learned potential PET-MAD choosing the steps, 2 runs (2 to 4 atoms): 67 to 486 s each on 8 vCPUs (Intel Xeon).", "r²SCAN+rVV10 single point of a molecule in VASP, after a rough start in RPBE, 2 runs (2 to 4 atoms): 90 to 113 s each on 8 vCPUs (AMD EPYC, Intel Xeon).", "r²SCAN+rVV10 search for saddles and their ends in VASP, with the learned potential PET-MAD choosing the steps (158 atoms): 13,766 s on 32 vCPUs (AMD EPYC).", "search for the lowest product with the learned potential PET-MAD and D3(BJ) (158 atoms): 487 s on 16 vCPUs (AMD EPYC).", "relaxations with the learned potential PET-MAD and D3(BJ) (156 atoms): 168 s on 16 vCPUs (AMD EPYC).", "rev-vdW-DF2 single point of a molecule in VASP, after a rough start in RPBE, 2 runs (2 to 4 atoms): 26 to 53 s each on 8 vCPUs (AMD EPYC, Intel Xeon).", "RPBE single point of a molecule in VASP, after a rough start in RPBE, 2 runs (2 to 4 atoms): 14 to 19 s each on 8 vCPUs (AMD EPYC).", "HSE06-D3(BJ) single point of a molecule in VASP, after a rough start in RPBE, 2 runs (2 to 4 atoms): 17 to 29 s each on 8 vCPUs (Intel Xeon).", "rev-vdW-DF2 single point in VASP, after a rough start in RPBE, 6 runs (154 to 158 atoms): 232 to 394 s each on 16 vCPUs (AMD EPYC, Intel Xeon).", "RPBE single point in VASP, after a rough start in RPBE, 6 runs (154 to 158 atoms): 199 to 313 s each on 16 vCPUs (AMD EPYC, Intel Xeon).", "HSE06-D3(BJ) single point in VASP, after a rough start in RPBE, 6 runs (154 to 158 atoms): 681 to 1,240 s each on 32 vCPUs (AMD EPYC, Intel Xeon).", "r²SCAN+rVV10 force constants by finite differences in VASP, 6 runs (154 to 158 atoms): 6,427 to 10,875 s each on 32 vCPUs (AMD EPYC, Intel Xeon).", "r²SCAN+rVV10 force constants by finite differences in VASP, 2 runs (2 to 4 atoms): 229 to 835 s each on 8 vCPUs (AMD EPYC, Intel Xeon)."]}